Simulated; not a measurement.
{"formula": "NaBaMnCl6", "space_group": "C2", "property": "relaxed structure and formation energy", "method": {"name": "r²SCAN+U+rVV10 (U = 1.7 eV on Mn)", "program": "dft", "known_error": "On oxides and halides with a U in our tests, it missed measured formation enthalpies by 0.03 eV per atom and volumes by 2% on average. Its competing phases and elements may have used any of our builds. Put on one zero, their energies agreed within 0.13 meV per atom in nine of ten, but about one magnetic run in fifty ended in another state."}, "notes": ["A learned potential took the relaxation's first steps, and DFT finished it. No distortion of lower symmetry was looked for, except any that an order of spins or orbitals brings, so the crystal may be unstable against one.", "The hull is built from a list of measured and predicted phases of these elements, in the same method. Most of those were relaxed by a learned potential and then loosely by DFT, which in a few left the potential's cell as it was.", "The energies of the metals with a U, and of O₂, F₂ and Cl₂, each have a shift that is fitted to measured formation enthalpies.", "A label such as Cl1 counts that element's sites, in the structure's order.", "The formation energy is relative to bcc Na, bcc Ba, Mn's fitted energy and Cl₂'s fitted energy.", "Our list of phases has no other structure of this formula, so none was compared.", "In our tests on five chlorides and bromides, the gap in r²SCAN with a U was up to 1.5 eV too narrow.", "r²SCAN+U+rVV10 can choose the wrong magnetic order, or give one to a crystal that really has none."], "caution": "Some of these results are doubtful; see the notes after them.", "values": {"formation_energy_eV_per_atom": -1.938, "energy_above_hull_meV_per_atom": 69, "band_gap_eV": 0.83, "gap_is_direct": false, "least_direct_gap_eV": 0.85, "density_g_per_cm3": 2.84, "volume_Å3_per_atom": 27.8, "magnetic_order": "ferromagnetic", "kind_of_order_is_decided_in_this_method": false, "net_moment_μB_per_formula_unit": 4.0, "dimensions_of_bonding": 3, "is_polar": true, "nearest_neighbours_Å": {"Mn–Cl": 2.32, "Na–Cl": 2.67, "Ba–Cl": 3.02}, "neighbours": {"Na": "6 Cl (2 at 2.67 and 4 at 2.74 Å) [NaCl₆ octahedron, angles 72 to 111°]", "Ba": "6 Cl (2 at 3.02, 2 at 3.10 and 2 at 3.11 Å) [BaCl₆ octahedron, angles 82 to 99°]", "Mn": "6 Cl (4 at 2.32 and 2 at 2.62 Å) [MnCl₆ octahedron, uneven bonds, angles 87 to 95°]", "Cl1": "1 Mn at 2.32 Å, 1 Na at 2.74 Å and 1 Ba at 3.10 Å", "Cl2": "1 Mn at 2.32 Å, 1 Na at 2.74 Å and 1 Ba at 3.11 Å", "Cl3": "1 Mn at 2.62 Å, 1 Na at 2.67 Å and 1 Ba at 3.02 Å"}, "shortest_distances_of_other_pairs_Å": {"Na–Mn": 3.86}, "lowest_mixture_of_other_formulas": [{"formula": "BaCl2", "space_group": "Pnma", "share_of_atoms": 0.333, "formation_energy_eV_per_atom": -2.955, "structure_is_from": "the Materials Project"}, {"formula": "MnCl3", "space_group": "P-1", "share_of_atoms": 0.333, "formation_energy_eV_per_atom": -1.253, "structure_is_by_analogy": true}, {"formula": "Na6MnCl8", "space_group": "Fm-3m", "share_of_atoms": 0.208, "formation_energy_eV_per_atom": -2.003, "structure_is_from": "the Materials Project"}, {"formula": "Na2MnCl6", "space_group": "P2_1/c", "share_of_atoms": 0.125, "formation_energy_eV_per_atom": -1.496, "structure_is_from": "Alexandria"}], "energy_above_that_mixture_meV_per_atom": 69}, "structure": {"cell": {"a": 7.008, "b": 11.002, "c": 6.499, "beta": 92.91}, "sites": [["Na", "2a", 0, 0, 0], ["Ba", "2b", 0, 0.3153, 0.5], ["Mn", "2a", 0, 0.6477, 0], ["Cl", "4c", 0.1393, 0.7985, 0.2057], ["Cl", "4c", 0.1639, 0.5025, 0.1978], ["Cl", "4c", 0.2213, 0.1369, 0.2525]], "relaxed_in": "r²SCAN+U+rVV10 (U = 1.7 eV on Mn)", "before_relaxation": {"source": "a calculated one from the Alexandria database", "space_group": "C2", "cell": {"a": 7.103, "b": 11.384, "c": 6.564, "beta": 92.29}, "sites": [["Na", "2a", 0, 0, 0], ["Ba", "2b", 0, 0.3159, 0.5], ["Mn", "2a", 0, 0.6523, 0], ["Cl", "4c", 0.1354, 0.7978, 0.204], ["Cl", "4c", 0.1522, 0.5114, 0.1989], ["Cl", "4c", 0.2118, 0.1443, 0.2434]]}}, "notes_on_the_results": {"notes": ["Through its 6 Cl, Na shares edges with 3 Mn, and corners with 6 Ba. Through its 6 Cl, Ba shares corners with 6 Na and 6 Mn. Through its 6 Cl, Mn shares edges with 3 Na, and corners with 6 Ba.", "The magnetic order is undecided, since the lowest states are too close to rank with confidence.", "The gap depends on the order: in r²SCAN+U+rVV10 and on the same k-points, another state, with opposed spins and no net moment, has a gap that is 0.08 eV wider.", "Occupations of the d shells' natural orbitals, out of 1 for each spin, with U = 1.7 eV on Mn: Mn, majority 1.00 × 3, 0.99, 0.60 and minority 0.24, 0.15, 0.07, 0.05 × 2.", "The electrons with a U may settle in several states, and this is the lowest that a search found in this cell.", "The band gap is indirect, from a point near k = (0.27, 0, 0.08) to a point near k = (0, 0.67, 0.5). Both edges of the gap belong to the majority spin. The least direct gap within one spin lies at a point near k = (0, 0.75, 0.5). Here k is in the reciprocal axes of the conventional cell."]}, "run_times": {"relaxation_and_ground_state": ["The learned potential PET-OMat, first guess at the structure, which DFT may not use (9 atoms): 9 s on 4 vCPUs (Intel Xeon).", "r²SCAN+U+rVV10 single point, 6 runs (9 atoms, spin-polarised): from 16 s (3×3×3 k-mesh, light settings) to 38 s (4×4×4 k-mesh, light settings) on 4 vCPUs (Intel Xeon), summing to 2.9 min.", "r²SCAN+U+rVV10 single point, 9 runs (spin-polarised): from 13 s (18 atoms, 24 k-points, light settings) to 57 s (18 atoms, 96 k-points) on 16 vCPUs (Intel Xeon), summing to 3.9 min.", "r²SCAN+U+rVV10 search for the lowest filling of the orbitals, 2 runs (9 atoms, 12 k-points, spin-polarised, light settings): 30 to 31 s each on 4 vCPUs (Intel Xeon).", "r²SCAN+U+rVV10 relaxation, 2 runs (9 atoms, spin-polarised): 28 s (80 k-points, 2 steps) and 36 s (36 k-points, 8 steps) on 16 vCPUs (Intel Xeon).", "r²SCAN+U+rVV10 single point with band energies, 3 runs (9 atoms, 192 k-points, spin-polarised): from 28 s (bands at 43 k-points) to 44 s (bands at 151 k-points) on 16 vCPUs (Intel Xeon), summing to 1.7 min.", "Together these used 2.1 vCPU-hours."]}}